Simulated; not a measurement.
{"formula": "C6H13Cl2NO5", "space_group": "P2_1", "property": "electric field gradients and quadrupole couplings", "method": {"name": "r²SCAN+rVV10", "program": "dft", "known_error": "In our tests on 74 crystals, 83 quadrupole couplings of various elements lay typically 10% from the measured ones, and within 25% four times in five, though small ones can be far off."}, "notes": ["The gradients are for atoms at rest. Vzz is the tensor's principal value of largest size. A coupling is the size of eQVzz/h, for the isotope's tabulated quadrupole moment Q (Stone, IAEA, INDC(NDS)-0833, 2021). A site's number counts its element's sites in the structure's order.", "Our tests had no ²H, and no ¹⁴N in a molecule. Where water or a CH₃, NH₃ or NH₄ group turns, a measured coupling is an average, and can be far smaller.", "The remaining notes are on the crystal's structure and ground state.", "In a crystal of molecules, the gap in r²SCAN+rVV10 was typically 35 to 45% narrower than by G₀W₀ in our tests."], "caution": "Some of these results are doubtful; see the notes after them.", "structure": {"cell": {"a": 8.519, "b": 6.073, "c": 9.594, "beta": 96.62}, "sites": [["C", "2a", 0.0879, 0, 0.3563], ["C", "2a", 0.193, 0.3649, 0.2833], ["C", "2a", 0.2273, 0.1599, 0.3742], ["C", "2a", 0.3002, 0.6917, 0.9305], ["C", "2a", 0.331, 0.8536, 0.8129], ["C", "2a", 0.3778, 0.0474, 0.3378], ["H", "2a", 0.0524, 0.9764, 0.244], ["H", "2a", 0.0788, 0.4351, 0.3011], ["H", "2a", 0.1057, 0.6786, 0.634], ["H", "2a", 0.1242, 0.8404, 0.4014], ["H", "2a", 0.1695, 0.3414, 0.5474], ["H", "2a", 0.1858, 0.3162, 0.1729], ["H", "2a", 0.2537, 0.0935, 0.5914], ["H", "2a", 0.3651, 0.3038, 0.544], ["H", "2a", 0.3557, 0.9789, 0.2316], ["H", "2a", 0.4017, 0.5, 0.2636], ["H", "2a", 0.3726, 0.7468, 0.4096], ["H", "2a", 0.3955, 0.694, 1.016], ["H", "2a", 0.4721, 0.1692, 0.3395], ["O", "2a", 0.0409, 0.5723, 0.5739], ["O", "2a", 0.2294, 0.8694, 0.7076], ["O", "2a", 0.3091, 0.5299, 0.3141], ["O", "2a", 0.4306, 0.8829, 0.4373], ["O", "2a", 0.4578, 0.9569, 0.8356], ["N", "2a", 0.255, 0.2292, 0.5248], ["Cl", "2a", 0.122, 0.765, 0.9997], ["Cl", "2a", 0.2915, 0.4156, 0.8651]], "relaxed_in": "r²SCAN+rVV10", "starting_structure": "a measured one from the Crystallography Open Database"}, "values": {"sites": {"C1": {"Vzz_1e21_V_per_m2": 3.69, "asymmetry": 0.38}, "C2": {"Vzz_1e21_V_per_m2": 3.75, "asymmetry": 0.35}, "C3": {"Vzz_1e21_V_per_m2": 3.54, "asymmetry": 0.02}, "C4": {"Vzz_1e21_V_per_m2": -4.66, "asymmetry": 0.69}, "C5": {"Vzz_1e21_V_per_m2": 3.43, "asymmetry": 0.07}, "C6": {"Vzz_1e21_V_per_m2": 3.64, "asymmetry": 0.35}, "H1": {"Vzz_1e21_V_per_m2": 2.64, "asymmetry": 0.07, "isotope": "2H", "quadrupole_coupling_size_MHz": 0.182, "highest_NQR_line_MHz": 0.14}, "H2": {"Vzz_1e21_V_per_m2": 2.63, "asymmetry": 0.08, "isotope": "2H", "quadrupole_coupling_size_MHz": 0.182, "highest_NQR_line_MHz": 0.14}, "H3": {"Vzz_1e21_V_per_m2": 2.96, "asymmetry": 0.16, "isotope": "2H", "quadrupole_coupling_size_MHz": 0.204, "highest_NQR_line_MHz": 0.162}, "H4": {"Vzz_1e21_V_per_m2": 2.66, "asymmetry": 0.08, "isotope": "2H", "quadrupole_coupling_size_MHz": 0.184, "highest_NQR_line_MHz": 0.141}, "H5": {"Vzz_1e21_V_per_m2": 2.51, "asymmetry": 0.04, "isotope": "2H", "quadrupole_coupling_size_MHz": 0.174, "highest_NQR_line_MHz": 0.132}, "H6": {"Vzz_1e21_V_per_m2": 2.63, "asymmetry": 0.07, "isotope": "2H", "quadrupole_coupling_size_MHz": 0.182, "highest_NQR_line_MHz": 0.139}, "H7": {"Vzz_1e21_V_per_m2": 2.36, "asymmetry": 0.06, "isotope": "2H", "quadrupole_coupling_size_MHz": 0.163, "highest_NQR_line_MHz": 0.125}, "H8": {"Vzz_1e21_V_per_m2": 2.49, "asymmetry": 0.05, "isotope": "2H", "quadrupole_coupling_size_MHz": 0.172, "highest_NQR_line_MHz": 0.131}, "H9": {"Vzz_1e21_V_per_m2": 2.63, "asymmetry": 0.07, "isotope": "2H", "quadrupole_coupling_size_MHz": 0.182, "highest_NQR_line_MHz": 0.14}, "H10": {"Vzz_1e21_V_per_m2": 2.98, "asymmetry": 0.18, "isotope": "2H", "quadrupole_coupling_size_MHz": 0.206, "highest_NQR_line_MHz": 0.164}, "H11": {"Vzz_1e21_V_per_m2": 3.18, "asymmetry": 0.14, "isotope": "2H", "quadrupole_coupling_size_MHz": 0.22, "highest_NQR_line_MHz": 0.173}, "H12": {"Vzz_1e21_V_per_m2": 2.62, "asymmetry": 0.03, "isotope": "2H", "quadrupole_coupling_size_MHz": 0.181, "highest_NQR_line_MHz": 0.137}, "H13": {"Vzz_1e21_V_per_m2": 2.67, "asymmetry": 0.08, "isotope": "2H", "quadrupole_coupling_size_MHz": 0.184, "highest_NQR_line_MHz": 0.142}, "O1": {"Vzz_1e21_V_per_m2": 15.5, "asymmetry": 0.92, "isotope": "17O", "quadrupole_coupling_size_MHz": 9.61, "highest_NQR_line_MHz": 2.57}, "O2": {"Vzz_1e21_V_per_m2": -11.7, "asymmetry": 0.7, "isotope": "17O", "quadrupole_coupling_size_MHz": 7.21, "highest_NQR_line_MHz": 2.0}, "O3": {"Vzz_1e21_V_per_m2": -16.1, "asymmetry": 0.97, "isotope": "17O", "quadrupole_coupling_size_MHz": 9.98, "highest_NQR_line_MHz": 2.65}, "O4": {"Vzz_1e21_V_per_m2": 15.5, "asymmetry": 0.96, "isotope": "17O", "quadrupole_coupling_size_MHz": 9.61, "highest_NQR_line_MHz": 2.56}, "O5": {"Vzz_1e21_V_per_m2": -14.0, "asymmetry": 0.39, "isotope": "17O", "quadrupole_coupling_size_MHz": 8.67, "highest_NQR_line_MHz": 2.53}, "N": {"Vzz_1e21_V_per_m2": 2.37, "asymmetry": 0.09, "isotope": "14N", "quadrupole_coupling_size_MHz": 1.17, "highest_NQR_line_MHz": 0.906}, "Cl1": {"Vzz_1e21_V_per_m2": 36.4, "asymmetry": 0.1, "Vzz_axis": "towards a neighbouring C", "isotope": "35Cl", "quadrupole_coupling_size_MHz": 72.0, "highest_NQR_line_MHz": 36.0}, "Cl2": {"Vzz_1e21_V_per_m2": 36.2, "asymmetry": 0.09, "Vzz_axis": "towards a neighbouring C", "isotope": "35Cl", "quadrupole_coupling_size_MHz": 71.5, "highest_NQR_line_MHz": 35.8}}}, "ground_state": {"method": "r²SCAN+rVV10", "program": "dft", "energy_above_hull_meV_per_atom": 214, "magnetic_order": "none"}, "notes_on_the_results": {"notes": ["By Löwdin's projections, Cl1's p orbital along the axis of Vzz holds 1.26 electrons, and the two across it 1.95 each on average; Cl2's p orbital along the axis of Vzz holds 1.27 electrons, and the two across it 1.95 each on average. These counts move charge from anions to cations, so they compare only between sites with like neighbours, and to about 0.03 electron. In our tests such counts followed large changes of a gradient, but not always those of about 10%.", "Where the asymmetry is near 1, Vzz's sign and axis say little.", "The remaining notes are on the crystal's structure and ground state.", "Its volume ends 5% smaller than in the measured structure from which it began. The calculation leaves out thermal and zero-point expansion."]}, "run_times": {"this_property": ["r²SCAN+rVV10 single point with electric field gradients (54 atoms, 80 k-points): 21 s on 16 vCPUs (Intel Xeon).", "r²SCAN+rVV10 single point (54 atoms, 80 k-points): 33 s on 16 vCPUs (Intel Xeon).", "Together these used 14 vCPU-minutes."]}}